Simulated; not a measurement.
{"formula": "SrMg3Ir2", "space_group": "P6/mmm", "property": "Mössbauer parameters", "of": {"nucleus": "193Ir"}, "method": {"name": "r²SCAN", "program": "dft", "known_error": "These runs use's own PAW data, which differ from the ground state's."}, "notes": ["Spin–orbit coupling is left out, which can move the gradients at and beside Ir. In our tests it moved some heavy elements' by next to nothing, and Bi's in Bi₂Se₃ by over half."], "values": {"sites": {"Ir": {"isomer_shift_mm_per_s": 0.53, "quadrupole_splitting_mm_per_s": -2.56, "Vzz_1e21_V_per_m2": -16.0, "asymmetry": 0.5, "Vzz_axis": "at right angles to c"}}}, "structure": {"cell": {"a": 9.898, "c": 4.408}, "sites": [["Sr", "1a", 0, 0, 0], ["Sr", "2d", "1/3", "2/3", 0.5], ["Mg", "3f", 0.5, 0, 0], ["Mg", "6k", 0.2912, 0, 0.5], ["Ir", "6l", 0.1729, 0.3458, 0]], "relaxed_in": "r²SCAN", "starting_structure": "a calculated one from the Alexandria database"}, "ground_state": {"method": "r²SCAN", "program": "dft", "energy_above_hull_meV_per_atom": 71, "magnetic_order": "none"}, "notes_on_the_results": {"notes": ["The parameters are for atoms at rest. Velocities are for the γ ray of 73 keV. The splitting has the sign of eQVzz, for the ground level's tabulated quadrupole moment Q of +751 mb (Stone, IAEA, INDC(NDS)-0833, 2021).", "By Löwdin's projections in the DFT code, Ir's d orbitals hold 8.59 electrons, and dxy + dx²−y² − (dxz + dyz)/2 − dz² is +0.22, with z along the axis of Vzz. These counts move charge from anions to cations, so they compare only between sites with like neighbours, and to about 0.03 electron. A positive imbalance makes Vzz more positive, but uneven p orbitals, which aren't counted, often outweigh it.", "The isomer shift is against Ir metal, from the density at the nucleus by a straight line that is fitted to the measured shifts of 7 sites. So few sites make the known error itself unsure, and five of them are complex ions, which we calculated in salts of our own choice."]}, "run_times": {"this_property": ["r²SCAN single point with electric field gradients (18 atoms, 735 k-points): 2.9 min on 4 vCPUs (Intel Xeon).", "r²SCAN single point with electric field gradients on a coarser k-mesh as a check (18 atoms, 275 k-points): 75 s on 4 vCPUs (Intel Xeon).", "r²SCAN single point (18 atoms, 275 k-points): 60 s on 4 vCPUs (Intel Xeon).", "Together these used 21 vCPU-minutes."]}}